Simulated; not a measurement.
{"formula": "GaSiTe3", "space_group": "P-31m", "property": "infrared spectrum", "method": {"name": "r²SCAN+rVV10, from the harmonic vibrations at Γ and the Born charges, with the response to a field in r²SCAN", "program": "dft", "known_error": "In our tests of r²SCAN on 200 measured infrared and Raman lines of 41 crystals, half of the frequencies were within 1.6% and nine in ten within 7%, soft ones worst, but no intensity was compared with a measurement."}, "notes": ["By symmetry, the optical modes are 3A1g + 5Eg, seen in Raman spectra alone; 3A2u + 4Eu, seen in infrared spectra alone; and A1u + 2A2g, seen in neither.", "Only a few kinds of bond are examined in naming a mode's motion, so it may also stretch others.", "The lines are at their harmonic, transverse frequencies. Stability away from Γ wasn't calculated. Intensities are areas, averaged over directions and for a mole of the formula as it's written. A relative one has the largest as 100, and is null where symmetry forbids the line. Brackets give the direction of the field that is absorbed. Only the main shares of the kinetic energy are given.", "The remaining notes are on the crystal's structure and ground state.", "The ground state's two gaps alone don't show whether spin–orbit coupling has inverted the bands.", "With spin–orbit coupling a gap in r²SCAN+rVV10 is usually too narrow, unless the bands are inverted, so it needn't be nearer the real one than the gap without."], "caution": "Some of these results are doubtful; see the notes after them.", "structure": {"cell": {"a": 6.887, "c": 7.111}, "sites": [["Ga", "2c", "1/3", "2/3", 0], ["Si", "2e", 0, 0, 0.1615], ["Te", "6k", 0.3515, 0, 0.2524]], "relaxed_in": "r²SCAN+rVV10", "starting_structure": "a calculated one from the Alexandria database"}, "values": {"infrared_active_lines": 7, "strongest_line_cm-1": 362, "its_intensity_km_per_mol": 403, "total_intensity_km_per_mol": 1232, "highest_polar_longitudinal_frequency_cm-1": 368, "lines": [{"frequency_cm-1": 52, "symmetry": "A2g", "relative_intensity": null, "raman_active": false, "kinetic_energy": "Te 59%, Ga 41%", "motion": "turns Si₂Te₆ groups"}, {"frequency_cm-1": 57, "symmetry": "Eg", "relative_intensity": null, "raman_active": true, "kinetic_energy": "Te 90%", "motion": "turns Si₂Te₆ groups"}, {"frequency_cm-1": 78, "symmetry": "Eu (⊥ c)", "relative_intensity": 2, "raman_active": false, "kinetic_energy": "Te 92%", "motion": "bends Si₂Te₆ groups"}, {"frequency_cm-1": 80, "symmetry": "A2u (∥ c)", "relative_intensity": 0, "raman_active": false, "kinetic_energy": "Te 53%, Si 33%", "motion": "bends Si₂Te₆ groups"}, {"frequency_cm-1": 90, "symmetry": "Eg", "relative_intensity": null, "raman_active": true, "kinetic_energy": "Te 81%, Ga 18%", "motion": "bends Si₂Te₆ groups"}, {"frequency_cm-1": 92, "symmetry": "Eu (⊥ c)", "relative_intensity": 98, "raman_active": false, "kinetic_energy": "Ga 49%, Te 48%", "motion": "stretches Ga–Te"}, {"frequency_cm-1": 99, "symmetry": "A1u", "relative_intensity": null, "raman_active": false, "kinetic_energy": "Te 100%", "motion": "bends Si₂Te₆ groups"}, {"frequency_cm-1": 112, "symmetry": "A1g", "relative_intensity": null, "raman_active": true, "kinetic_energy": "Te 100%", "motion": "bends Si₂Te₆ groups"}, {"frequency_cm-1": 113, "symmetry": "Eg", "relative_intensity": null, "raman_active": true, "kinetic_energy": "Te 89%", "motion": "bends Si₂Te₆ groups"}, {"frequency_cm-1": 113, "symmetry": "A2g", "relative_intensity": null, "raman_active": false, "kinetic_energy": "Ga 59%, Te 41%", "motion": "stretches Ga–Te"}, {"frequency_cm-1": 115, "symmetry": "Eu (⊥ c)", "relative_intensity": 85, "raman_active": false, "kinetic_energy": "Te 68%, Ga 31%", "motion": "bends Si₂Te₆ groups"}, {"frequency_cm-1": 124, "symmetry": "Eg", "relative_intensity": null, "raman_active": true, "kinetic_energy": "Ga 69%, Te 31%", "motion": "stretches Ga–Te"}, {"frequency_cm-1": 152, "symmetry": "A1g", "relative_intensity": null, "raman_active": true, "kinetic_energy": "Te 99%", "motion": "stretches Si–Te symmetrically"}, {"frequency_cm-1": 162, "symmetry": "A2u (∥ c)", "relative_intensity": 14, "raman_active": false, "kinetic_energy": "Ga 55%, Te 40%", "motion": "stretches Ga–Te"}, {"frequency_cm-1": 241, "symmetry": "A2u (∥ c)", "relative_intensity": 6, "raman_active": false, "kinetic_energy": "Si 56%, Te 28%, Ga 16%", "motion": "stretches Si–Te symmetrically"}, {"frequency_cm-1": 362, "symmetry": "Eu (⊥ c)", "relative_intensity": 100, "raman_active": false, "kinetic_energy": "Si 87%", "motion": "stretches Si–Te antisymmetrically"}, {"frequency_cm-1": 362, "symmetry": "Eg", "relative_intensity": null, "raman_active": true, "kinetic_energy": "Si 90%", "motion": "stretches Si–Te antisymmetrically"}, {"frequency_cm-1": 488, "symmetry": "A1g", "relative_intensity": null, "raman_active": true, "kinetic_energy": "Si 99%", "motion": "stretches Si–Si"}]}, "ground_state": {"method": "r²SCAN+rVV10", "program": "dft", "energy_above_hull_meV_per_atom": 51, "magnetic_order": "none"}, "notes_on_the_results": {"notes": ["The second strongest line, at 92 cm⁻¹, is 98% as strong as the strongest, so a small error could make them change places.", "The Born charges, as means over directions and each element's atoms, are 3.80 for Ga, 1.49 for Si and −1.76 for Te. A line's dipole needn't follow from the mean Born charges, since their principal values run from 2.18 to 4.61 for Ga, from 0.20 to 2.13 for Si and from −2.60 to −0.75 for Te.", "Spin–orbit coupling more than halves the gap in r²SCAN+rVV10, so these values, which leave it out, may be far off.", "The remaining notes are on the crystal's structure and ground state.", "In r²SCAN+rVV10, a gap as narrow as this crystal's is often half the real one, or less."]}, "run_times": {"this_property": ["r²SCAN+rVV10 finite-difference Γ-point phonons with their ground state (10 atoms, 150 k-points): 42 s on 16 vCPUs (AMD EPYC).", "r²SCAN DFPT permittivity and Born charges with their ground state (10 atoms, 150 k-points, 648-point k-mesh for the density and further k-points of its own for the field's response): 3.4 min on 16 vCPUs (AMD EPYC).", "Together these used 65 vCPU-minutes."]}}